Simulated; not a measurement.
{"step": "Ni(CO)4* → Ni(CO)3* + CO*", "covered_by": "Ni*, 24 in the cell, or 22.9 a nm²", "face": "δ-Ni₂Si(100)", "about": "Part of a network of reactions for the thermal atomic layer deposition of Ni2Si on itself. The slab was cut from the crystal at rev-vdW-DF2's lattice (a = 5.016, b = 3.715, c = 7.040 Å), and is 6.9 Å thick, with its lowest 44% of atoms held and Ni outermost. In rev-vdW-DF2 it had the lowest surface energy, by only 1 to 3%, of 57 endings of 9 low-index faces that aren't polar, each in its smallest cell, at chemical potentials midway between those of the film's equilibria with its two neighbouring solids. In rev-vdW-DF2's tests of this slab with Cl, CO and an adatom, a finer k-mesh than the energies' moved an energy of adsorption by up to 0.007 eV (0.5%), a wider cell (where the site was the same) by 0.009 eV (0.7%), and more held layers by 0.07 eV (5.0%), where the percentages are of those energies' mean size. The film is taken to be this form of the crystal, though it may grow in another, or be amorphous.", "method": "Plane-wave PAW DFT in our DFT code. rev-vdW-DF2 made the structures and vibrations, from starts that learned potentials proposed, and r²SCAN+rVV10, optB88-vdW and RPBE are single points on those structures. optB88-vdW is close kin to rev-vdW-DF2, so their agreement shows little. RPBE has no dispersion, so it binds large fragments too weakly, to the slab and to each other. A star marks what is adsorbed. Energies are electronic, with no zero-point energy unless they say so. PET-MAD ran with D3 dispersion. The slab is Ni48Si24, with its lowest 32 atoms held, in a cell of 1.05 nm² by 27.5 Å, with a dipole correction. Its k-mesh is 2×2 shifted for structures and 3×3 for energies, which are extrapolated from a Gaussian smearing of 0.2 eV. Each energy had a search for lower electronic states. rev-vdW-DF2's also tested for a magnet, and the other methods have spin only where it found one. In a bond or a structure the slab's atoms are marked (s) and the layer's (l), and z is from the slab's highest atom under the layer alone. Atoms count as bonded within 1.22 times the sum of their covalent radii plus 0.1 Å, and hollows of different stacking aren't told apart. Wavenumbers are with the slab held still, so by the reduced mass the stretch of a bond to one of its atoms is too low, by up to about half where that atom is much the lighter. The layer is held still too, so the stretch of a heavy atom's bond to one of its light atoms can be several times too low. The layer serves as the surface. Its atoms stay near their places in the lowest arrangement found in which all touch the slab, and none of the slab's moves by over about 1.8 Å. Each energy is taken against that layer alone. Whatever the equation names is added to the whole layer. Whether such a layer would form, or last at a process's temperature, isn't tested here. Each reactant and product is at its lowest found, in a cell of its own with the whole layer.", "the_layer_alone_in_rev-vdW-DF2": {"copies_by_their_bonds": {"Ni to 1 Ni": 8, "Ni to 3 Ni and 2 Si": 4, "Ni to 3 Ni": 4, "Ni to 1 Ni and 1 Si": 4, "Ni to 4 Ni and 1 Si": 4}, "contacts_of_bonding_length_between_copies": {"Ni–Ni": 72}}, "search": "The learned potential PET-MAD began 18 scans and 40 guesses with the bonds half made, and refined the lowest. DFT tried 3 of its lowest paths, and a lower one may exist. Moves between sites are taken to be faster than the step.", "known_errors": ["Against 15 barriers of small molecules on Ru, Rh, Ir and NiAl, derived from measurements (three are those of functionals that match molecular beams, one of them RPBE), the mean absolute error was 0.41 eV (46% of the mean size) in rev-vdW-DF2, 0.50 (55%) in r²SCAN+rVV10, 0.35 (39%) in optB88-vdW and 0.16 (18%) in RPBE. On average rev-vdW-DF2 put the 7 from the gas 0.56 eV (77%) too low, the 5 splittings on the surface 0.29 eV (31%) too low and the 3 recombinations 0.28 eV (22%) too high. In rev-vdW-DF2, 29 differences between them of over 0.2 eV (0.87 on average) were 58% off, and 86% had the right sign. So rev-vdW-DF2 missed our pass mark (0.2 eV and 25%, with differences under 50% off and 85% right in sign). RPBE met it. Trends between faces are barely tested. No measured case had a halogen, a precursor or a large ligand, or was on Mo or a silicide.", "In all 26 whole reactions that were checked against tabulated enthalpies (of metal halides, carbonyls and RuO₄), all four methods put the way from the gaseous precursor to the film too far uphill, by a mean 1.6 to 1.9 eV a molecule (47% to 57% of the mean size). Their spread doesn't show this error, and how it's shared among the steps is unknown.", "That check is of clean faces. Among spectators only two values were checked, water's binding among O on Ru and CO's barrier to burning among O on Rh (with 0.44 of a layer, against the measured 0.5), and the mean absolute error was 0.18 eV (20% of the mean size) in rev-vdW-DF2, 0.33 (37%) in r²SCAN+rVV10, 0.18 (21%) in optB88-vdW and 0.27 (30%) in RPBE. These are too few for a pass.", "A lower arrangement may exist. A fragment that is no step's reactant has seldom had such a start.", "Of 161 random states and tops on covered faces, a search twice as long from another seed found one lower by over 0.1 eV for 29 (18%), by 1.12 eV at most, and only a higher one for 25. It found one for 1 of the 2 that had none.", "In 14 random cases with no spin in the narrower cells, VASP's r²SCAN+rVV10 gave the saddles' heights over their two ends within 0.008 eV of this program's on average (1.0% of their mean size), and 0.04 eV at worst."], "outcome": "The top is a saddle that was converged on DFT's forces, with a negative curvature along its mode. DFT relaxations from its two sides gave the structures before and after it. Those could stop at 0.05 eV/Å, so either may be a shelf and no true minimum.", "top_above_the_reactants_eV": {"covered": {"rev-vdW-DF2": 0.0, "r²SCAN+rVV10": -0.01, "optB88-vdW": 0.01, "RPBE": 0.0, "range": "0.02 eV, of values near zero (0.02 eV without RPBE)"}}, "top_above_the_free_molecule_eV": {"covered": {"rev-vdW-DF2": -2.95, "r²SCAN+rVV10": -3.36, "optB88-vdW": -2.86, "RPBE": -1.05, "range": "2.31 eV, 90% of their mean size (0.50 eV without RPBE)", "signs": "agree"}}, "rates": {"about": "By transition-state theory, at kT/h over the highest in free energy of the top and the two sides, with no tunnelling, diffusion or count of equivalent paths. Where two fragments meet, a constant is per site, and is to be multiplied by both coverages. The adsorbate's atoms vibrate harmonically on a rigid slab, with imaginary modes and those under 50 cm⁻¹ raised to that, which understates the entropy of what is loosely bound. They leave out the layer's own vibrations and the entropy of its arrangements. The products apart have no energy here, so no rise to them is counted.", "°C": [200, 300, 400], "forward": {"rev-vdW-DF2_zero_point_change_to_the_top_eV": -0.01, "rev-vdW-DF2_prefactor_over_the_top_at_300_°C_per_s": "3.3e+12", "log10_rate_constant_per_s": {"rev-vdW-DF2": [12.6, 12.6, 12.6], "r²SCAN+rVV10": [12.6, 12.6, 12.6], "optB88-vdW": [12.5, 12.5, 12.5], "RPBE": [12.6, 12.6, 12.6], "range": [0.1, 0.1, 0.1], "range_without_RPBE": [0.1, 0.1, 0.1]}}, "from_the_gas": {"about": "Of an ideal gas that is trapped at every collision, and then either leaves or takes this step, on 15 sites a nm².", "collisions_per_site_and_s_at_10_Pa": [6200.0, 5600.0, 5200.0], "log10_chance_per_collision": {"rev-vdW-DF2": [0.0, 0.0, 0.0], "r²SCAN+rVV10": [0.0, 0.0, 0.0], "optB88-vdW": [0.0, 0.0, 0.0], "RPBE": [0.0, 0.0, 0.0], "range": [0.0, 0.0, 0.0], "range_without_RPBE": [0.0, 0.0, 0.0]}}}, "in_rev-vdW-DF2": {"apart": {"Ni(CO)4*": "Ni to 2 Ni; C to 2 Ni (×3); O to 1 Ni (×3)"}, "along_the_path": {"before": {"eV_against_the_top_on_the_structures_mesh": 0.0, "parting_Ni1–C6_Å": 2.08, "bonded": "Ni to 2 Ni; C to 2 Ni (×3); O to 1 Ni (×3)"}, "top": {"eV_against_the_top_on_the_structures_mesh": 0.0, "parting_Ni1–C6_Å": 2.23, "bonded": "Ni to 2 Ni; C to 2 Ni (×3); O to 1 Ni (×3)"}, "after": {"eV_against_the_top_on_the_structures_mesh": -0.2, "parting_Ni1–C6_Å": 3.24, "bonded": "Ni to 3 Ni; C to 2 Ni (×2); O to 1 Ni (×3); C to 4 Ni"}}, "at_the_top": {"bonds_to_the_slab_Å": {"Ni1–Ni(l)": [2.34, 2.4], "C4–Ni(l)": [1.87, 2.11], "O5–Ni(l)": [2.07], "C6–Ni(l)": [1.87, 1.87], "O7–Ni(l)": [2.05], "C8–Ni(l)": [1.87, 1.93], "O9–Ni(l)": [2.01]}, "own_bonds_Å": {"Ni1–C2": 1.77, "C2–O3": 1.15, "Ni1–C4": 1.88, "C4–O5": 1.21, "Ni1–C6": 2.23, "C6–O7": 1.23, "Ni1–C8": 2.0, "C8–O9": 1.24}, "bader_charge_e": -1.2, "bader_charges_e": {"Ni1": 0.51, "C2": 0.98, "O3": -1.09, "C4": 0.61, "O5": -1.08, "C6": 0.53, "O7": -1.07, "C8": 0.49, "O9": -1.07}, "work_function_eV": {"the_layer_alone": 4.95, "with_it": 5.41}, "moment_of_the_cell_μB": {"the_layer_alone": 10.81, "with_it": 7.87}, "wavenumbers_cm-1": "54i 44 48 55 95 138 152 188 217 246 251 287 316 346 349 362 375 391 416 426 466 488 511 1473 1514 1637 2056", "structure_Å": "Ni1 0.00 0.00 3.95; C2 0.01 -0.02 5.72; O3 0.02 -0.04 6.87; C4 -1.41 -1.13 3.44; O5 -2.26 -1.82 3.96; C6 -0.40 2.09 3.29; O7 -0.83 2.95 4.05; C8 1.91 -0.11 3.40; O9 2.92 -0.44 4.04; Ni(l) -0.78 -0.61 1.76; Ni(l) 1.16 1.41 2.49; Ni(l) -2.35 -2.30 1.95; Ni(l) -1.16 1.64 1.65; Ni(l) -1.77 3.86 2.48; Ni(l) 1.50 -0.89 1.75; Ni(l) 3.77 -1.37 2.48"}}, "notes": ["On the clean face's lowest proposed path DFT found no saddle, as it only falls towards the products, so there is no top to compare."], "doubts": ["Some of these results are doubtful; see the notes after them."], "notes_on_the_results": {"doubts": ["Ni(CO)4* has a moment in r²SCAN+rVV10 that differs from rev-vdW-DF2's by over 2 μB, so that energy may include the slab's own magnetism.", "On PET-MAD 63 of 112 starts of Ni(CO)4* broke up, so it may split as it lands. Its state is only the lowest that stayed whole.", "The top has a moment in r²SCAN+rVV10 that differs from rev-vdW-DF2's by over 2 μB, so that energy may include the slab's own magnetism.", "The layer alone has a moment in r²SCAN+rVV10 that differs from rev-vdW-DF2's by over 2 μB, so that energy may include the slab's own magnetism."]}, "run_times": ["a search for a fragment's layers with the learned potential PET-MAD (97 atoms): 2,556 s on 16 vCPUs (AMD EPYC).", "anneals by molecular dynamics, and relaxations with a learned potential, and not DFT (96 atoms): 114 s on one shared H100.", "relaxations with a learned potential, and not DFT (96 atoms): 1 s on one shared H100.", "rev-vdW-DF2 relaxation of a slab in our DFT code, 5 runs (96 atoms): 242 to 707 s each on 16 vCPUs (AMD EPYC, Intel Xeon).", "rev-vdW-DF2 single point on a slab in our DFT code, with a search for lower electronic states, 3 runs (96 atoms): 281 to 377 s each on 16 vCPUs (AMD EPYC, Intel Xeon).", "a search for a fragment's poses with the learned potential PET-MAD (105 atoms): 1,978 s on 16 vCPUs (AMD EPYC).", "a search for a step's saddles with the learned potential PET-MAD (105 atoms): 3,570 s on 16 vCPUs (AMD EPYC).", "rev-vdW-DF2 search for a saddle and its ends in our DFT code, with the learned potential PET-MAD choosing the steps (105 atoms): 2,824 s on 16 vCPUs (AMD EPYC).", "r²SCAN+rVV10 single point on a slab in our DFT code, with a search for lower electronic states (96 atoms): 3,176 s on 16 vCPUs (Intel Xeon).", "optB88-vdW single point on a slab in our DFT code, with a search for lower electronic states (96 atoms): 814 s on 16 vCPUs (Intel Xeon).", "RPBE single point on a slab in our DFT code, with a search for lower electronic states (96 atoms): 301 s on 16 vCPUs (Intel Xeon).", "rev-vdW-DF2 single point on a slab in our DFT code, with a search for lower electronic states (105 atoms): 160 s on 32 vCPUs (AMD EPYC).", "r²SCAN+rVV10 single point on a slab in our DFT code, with a search for lower electronic states (105 atoms): 1,309 s on 32 vCPUs (Intel Xeon).", "optB88-vdW single point on a slab in our DFT code, with a search for lower electronic states (105 atoms): 173 s on 32 vCPUs (AMD EPYC).", "RPBE single point on a slab in our DFT code, with a search for lower electronic states (105 atoms): 144 s on 32 vCPUs (AMD EPYC).", "rev-vdW-DF2 force constants of an adsorbate by finite differences in our DFT code, 2 runs (105 atoms): 922 to 1,040 s each on 16 vCPUs (AMD EPYC)."]}